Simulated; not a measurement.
{"formula": "Tl2AgPdCl6", "space_group": "I4/m", "property": "magnetic ground state among collinear orders", "method": {"name": "r²SCAN+rVV10", "program": "dft", "known_error": "On oxides and halides that come out as metals without a U in our tests, it told rightly whether a magnet has a net moment or is an antiferromagnet in 25 of 44, and gave moments to 32 of 38 that have no magnetic order. Its competing phases and elements may have used any of our builds. Put on one zero, their energies agreed within 0.13 meV per atom in nine of ten, but about one magnetic run in fifty ended in another state."}, "notes": ["The moments are spins alone, and a site's is that within a sphere whose radius is about 0.4 of its atom's shortest bond.", "A label such as Cl1 counts that element's sites, in the structure's order.", "The values with spin–orbit coupling rest on a further run, with no atom moved and the spins started along c. All the others leave it out.", "The polarisation is averaged over about 0.1 eV.", "Without a U, r²SCAN+rVV10 can turn an insulating oxide or halide with moments into a metal.", "r²SCAN+rVV10 can give a metal moments that are too large, or that the real one lacks, and can choose the wrong order."], "caution": "Some of these results are doubtful; see the notes after them.", "values": {"magnetic_order": "ferromagnetic", "kind_of_order_is_decided_in_this_method": true, "net_moment_μB_per_formula_unit": 0.76, "magnetisation_T": 0.036, "site_moments_μB": {"Pd": 0.49, "Cl1": 0.03, "Cl2": 0.03}, "spin_polarisation_at_fermi_level_percent": 21, "with_spin_orbit": {"sizes_of_spin_moments_μB": {"Pd": 0.55}, "net_spin_moment_μB_per_formula_unit": 0.84}, "without_it_on_the_same_k_points": {"sizes_of_spin_moments_μB": {"Pd": 0.56}, "net_spin_moment_μB_per_formula_unit": 0.84}, "list_of_orders": [{"order": "spins opposed in 2/3 of the Pd–Pd pairs at 7.02 Å (0.2 μB on Pd)", "energy_meV_per_magnetic_atom": -4.8}, {"order": "parallel spins (0.2 μB on Pd)", "energy_meV_per_magnetic_atom": 0}, {"order": "no moments", "energy_meV_per_magnetic_atom": 0.9}]}, "structure": {"cell": {"a": 7.002, "c": 9.989}, "sites": [["Tl", "4d", 0, 0.5, 0.25], ["Ag", "2a", 0, 0, 0], ["Pd", "2b", 0, 0, 0.5], ["Cl", "4e", 0, 0, 0.2582], ["Cl", "8h", 0.2346, 0.2804, 0]], "relaxed_in": "r²SCAN+rVV10", "starting_structure": "a calculated one from the Open Quantum Materials Database"}, "ground_state": {"method": "r²SCAN+rVV10", "program": "dft", "energy_above_hull_meV_per_atom": 0}, "notes_on_the_results": {"notes": ["By their coarse meshes of k-points, the list's energies can be several meV off.", "This is the lowest state found from eight collinear starts. The list's distances and energies, per Pd, are from rougher runs with fewer k-points, on the structure to which parallel spins first relaxed. With the two compared states relaxed and with the full k-points, the best other state lies 7.1 meV per Pd higher."]}}